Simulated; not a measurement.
{"material": "CaGaSn", "space_group": "P6_3/mmc (194)", "method": "Plane-wave PAW DFT in our DFT code, on a perfect, fully ordered crystal, which may really be disordered, or stable only at another pressure or temperature. The main method, r²SCAN, relaxed it at 0 K within its space group, and searched its primitive cell for a lower electronic or magnetic state. Its Fermi surface is in r²SCAN, PBEsol, LAK (the meta-GGA of Lebeda, Aschebrock and Kümmel), HSE06 and r²SCAN with spin–orbit coupling, all from that structure and any moments, with no further search. Spin–orbit coupling is left out unless it's named. The interpolated bands were cut into sheets at a row of energies, for a thermal mean at 295 K, and Chambers's formula was summed over the electrons' semiclassical orbits on them, without magnetic breakdown. Except in any section on phonons, the scattering isn't calculated. Every state is assumed to have either the same mean free path λ or the same relaxation time, whose size then cancels from the weak-field Hall coefficient. In r²SCAN with spin–orbit coupling the sheets are the program's coarser ones, since the run with the usual ones failed. The Hall tensors for assumed scattering in r²SCAN with spin–orbit coupling, at 295 K, and any bands' parts of them, come instead from further runs, in which our own code summed the weak-field limit of Chambers's formula over the sheets' triangles, with no orbits. Those sheets were cut at the usual accuracy.", "definitions": "The Hall tensor R is that of E = (R B) × J, and is negative for electrons. Its mean is a third of its trace. The Hall density is 1/|eR|, from that mean, and counts the carriers only for a single round pocket. ρλ is the resistivity times an equal path, and its mean is that of the mean conductivity. The Hall mobility is the size of the mean R over the mean resistivity, so in an anisotropic metal it mixes directions. It's left out where the anisotropy is extreme, or puts it above the mobility for every choice of axes. The ballistic conductance is per area of the named plane. x lies along a, y in the plane of a and b, and z at right angles to both.", "tests": "Our tests, as shares of a Hall tensor's largest component (or of 0.5e-10 m³/C, if that is more), for assumed scattering: in the main method, finer meshes and sheets moved about 4,000 metals' tensors at 0 K by a median 0.3%, about one in 100 by over 10%, and the worst by 56%. Our own sum over the triangles stands in for the orbits where the usual sheets failed, where ρλ differs over tenfold between directions, or where the tensors at 0 and 295 K lie very far apart. In PBEsol, VASP with BoltzTraP2 repeated 131 cells of up to 8 atoms within a median 2.5% for equal paths and 5% for equal times, though a tenth were over about 20% off, and the worst 73%. The finer settings moved the mean transverse magnetoresistance at 100 T nm by a median 0.3% of itself and up to 20%, where it's over 0.001%. HSE06's k-mesh is twice as coarse as the others', and neither it nor the phonons' meshes were tested.", "lab_check": "Our Hall coefficients missed their lab check, which was fixed beforehand for equal paths. In 15 nonmagnetic compounds at room temperature, two of them silicides and none an aluminide, the main method's differed from the measured ones by a median 59%, with one sign wrong, and 5 of 14 elements' signs were wrong too. For equal times the compounds' differed by 57%, with no sign wrong. With the phonons' own scattering they differed by 39%, with no sign wrong, in the 14 that gave a value. Most of the measurements are of films or were read off figures, and three doubtful ones were left out. Other studies of three of our worst misses, which we looked for only afterwards, differ from those used by up to tenfold and lie nearer to ours, so these figures may overstate our errors up to twofold.", "doubts": ["Some of these results are doubtful; see the notes after them."], "with_the_phonons'_scattering": "Its phonons weren't calculated, so its stability is unchecked too.", "Hall_coefficient_at_295_K_for_assumed_scattering_1e-10_m3_C": {"r²SCAN": {"equal_mean_free_paths": {"field along a": -40.1, "field along c": -28.0, "mean": -36.0}, "equal_relaxation_times": {"field along a": -9.4, "field along c": 5.17, "mean": -4.54}}, "PBEsol": {"equal_mean_free_paths": {"field along a": -29.8, "field along c": -27.1, "mean": -28.9}, "equal_relaxation_times": {"field along a": -7.38, "field along c": -8.46, "mean": -7.74}}, "LAK": {"equal_mean_free_paths": {"field along a": -51.1, "field along c": -48.3, "mean": -50.2}, "equal_relaxation_times": {"field along a": -1.38, "field along c": 4.25, "mean": 0.5}}, "HSE06": {"equal_mean_free_paths": {"field along a": -41.5, "field along c": -35.5, "mean": -39.5}, "equal_relaxation_times": {"field along a": -9.25, "field along c": 1.81, "mean": -5.57}}, "r²SCAN with spin–orbit coupling": {"equal_mean_free_paths": {"field along a": -41.8, "field along c": -27.0, "mean": -36.8}, "equal_relaxation_times": {"field along a": -11.0, "field along c": 6.88, "mean": -5.01}}}, "its_mean_for_equal_paths": {"sign": "All 5 methods with a value have it negative, though they share that assumption.", "range_across_methods_1e-10_m3_C": 21.3, "as_percent_of_their_mean_size": 56.0, "equal_times_give_the_opposite_sign_in": ["LAK"]}, "from_that_mean": {"r²SCAN": {"sign": "as of electrons", "Hall_density_1e22_per_cm3": 0.173, "Hall_density_per_atom": 0.0443, "Hall_mobility_for_each_nm_of_path_cm2_V_s": 3.63}, "PBEsol": {"sign": "as of electrons", "Hall_density_1e22_per_cm3": 0.216, "Hall_density_per_atom": 0.0553, "Hall_mobility_for_each_nm_of_path_cm2_V_s": 4.06}, "HSE06": {"sign": "as of electrons", "Hall_density_1e22_per_cm3": 0.158, "Hall_density_per_atom": 0.0404, "Hall_mobility_for_each_nm_of_path_cm2_V_s": 3.92}, "r²SCAN with spin–orbit coupling": {"sign": "as of electrons", "Hall_density_1e22_per_cm3": 0.169, "Hall_density_per_atom": 0.0433, "Hall_mobility_for_each_nm_of_path_cm2_V_s": 3.71}}, "by_band_in_r²SCAN_for_equal_paths": {"about": "The bands near the Fermi level, upwards in energy, but for those with next to no part. Two that a screw axis sticks together on a face of the zone count as one.", "bands": [{"percent_of_the_conductivity": 40.4, "part_of_the_mean_Hall_coefficient_1e-10_m3_C": 28.2}, {"percent_of_the_conductivity": 59.6, "part_of_the_mean_Hall_coefficient_1e-10_m3_C": -64.2}]}, "magnetoresistance": {"about": "The rise of the resistivity in a field, in % and to no finer than 0.001, for equal paths. It depends only on the field times the path. A mean is over fields and currents along x, y and z. These values have no lab check.", "transverse_mean": {"r²SCAN": {"100 T nm": 1.3, "1000 T nm": 79.0}, "PBEsol": {"100 T nm": 1.8, "1000 T nm": 77.0}, "LAK": {"100 T nm": 1.8, "1000 T nm": 93.0}, "HSE06": {"100 T nm": 1.4, "1000 T nm": 82.0}, "r²SCAN with spin–orbit coupling": {"100 T nm": 2.8, "1000 T nm": 74.0}}, "longitudinal_mean": {"r²SCAN": {"100 T nm": 0.23, "1000 T nm": 4.1}, "PBEsol": {"100 T nm": 0.42, "1000 T nm": 7.3}, "LAK": {"100 T nm": 0.43, "1000 T nm": 6.4}, "HSE06": {"100 T nm": 0.27, "1000 T nm": 4.4}, "r²SCAN with spin–orbit coupling": {"100 T nm": 0.24, "1000 T nm": 3.2}}, "in_r²SCAN_at_100_T_nm": {"field along x": {"current along x": 0.3, "current along y": 1.6, "current along z": 1.1}, "field along y": {"current along x": 1.6, "current along y": 0.32, "current along z": 1.1}, "field along z": {"current along x": 1.3, "current along y": 1.3, "current along z": 0.08}}}, "Fermi_surface": {"r²SCAN": {"rho_lambda_1e-16_ohm_m2": {"along a": 110.0, "along c": 83.3, "mean": 99.3}, "mean_speed_1e5_m_s": 5.73, "ballistic_conductance_1e15_S_m2": {"(0001)": 0.0801, "(10-10)": 0.0703, "(11-20)": 0.068, "(10-11)": 0.0716}}, "PBEsol": {"rho_lambda_1e-16_ohm_m2": {"along a": 74.2, "along c": 65.9, "mean": 71.2}, "mean_speed_1e5_m_s": 5.31, "ballistic_conductance_1e15_S_m2": {"(0001)": 0.104, "(10-10)": 0.102, "(11-20)": 0.0995, "(10-11)": 0.103}}, "LAK": {"rho_lambda_1e-16_ohm_m2": {"along a": 104.0, "along c": 92.5, "mean": 100.0}, "mean_speed_1e5_m_s": 5.43, "ballistic_conductance_1e15_S_m2": {"(0001)": 0.0747, "(10-10)": 0.0725, "(11-20)": 0.0705, "(10-11)": 0.0734}}, "HSE06": {"rho_lambda_1e-16_ohm_m2": {"along a": 109.0, "along c": 86.8, "mean": 101.0}, "mean_speed_1e5_m_s": 6.34, "ballistic_conductance_1e15_S_m2": {"(0001)": 0.0777, "(10-10)": 0.07, "(11-20)": 0.0679, "(10-11)": 0.0713}}, "r²SCAN with spin–orbit coupling": {"rho_lambda_1e-16_ohm_m2": {"along a": 110.0, "along c": 83.7, "mean": 99.4}, "mean_speed_1e5_m_s": 5.66, "ballistic_conductance_1e15_S_m2": {"(0001)": 0.0799, "(10-10)": 0.0704, "(11-20)": 0.0681, "(10-11)": 0.0716}}}, "at_0_K": {"Hall_coefficient_1e-10_m3_C": {"r²SCAN": {"equal_mean_free_paths": {"field along a": -37.4, "field along c": -20.6, "mean": -31.8}, "equal_relaxation_times": {"field along a": -10.1, "field along c": 6.62, "mean": -4.52}}, "PBEsol": {"equal_mean_free_paths": {"field along a": -32.9, "field along c": -32.1, "mean": -32.6}, "equal_relaxation_times": {"field along a": -7.91, "field along c": -13.8, "mean": -9.86}}, "LAK": {"equal_mean_free_paths": {"field along a": -56.0, "field along c": -55.9, "mean": -56.0}, "equal_relaxation_times": {"field along a": -0.484, "field along c": 6.54, "mean": 1.86}}, "HSE06": {"equal_mean_free_paths": {"field along a": -36.9, "field along c": -26.2, "mean": -33.3}, "equal_relaxation_times": {"field along a": -9.46, "field along c": 3.49, "mean": -5.14}}, "r²SCAN with spin–orbit coupling": {"equal_mean_free_paths": {"field along a": -36.4, "field along c": -20.1, "mean": -30.9}, "equal_relaxation_times": {"field along a": -14.1, "field along c": 7.86, "mean": -6.76}}}, "largest_change_of_a_component_with_finer_meshes_and_sheets_in_r²SCAN": {"equal_mean_free_paths": {"1e-10_m3_C": 0.056, "percent_of_the_largest_component": 0.1}, "equal_relaxation_times": {"1e-10_m3_C": 0.082, "percent_of_the_largest_component": 0.8}}}, "copper_calculated_likewise": {"Hall_coefficient_at_295_K_1e-10_m3_C": {"with_the_phonons'_scattering": {"r²SCAN": -0.399, "PBEsol": -0.389, "RPBE": -0.477}, "equal_mean_free_paths": {"r²SCAN": -0.357, "PBEsol": -0.358, "LAK": -0.35, "HSE06": -0.375}, "equal_relaxation_times": {"r²SCAN": -0.452, "PBEsol": -0.453, "LAK": -0.444, "HSE06": -0.472}}, "transverse_magnetoresistance_at_100_T_nm_percent": {"r²SCAN": 0.027, "PBEsol": 0.027, "LAK": 0.027, "HSE06": 0.028}}, "structure_in_r²SCAN": {"conventional_cell": {"lengths_A": [4.4671, 4.4671, 17.7627], "angles_deg": [90.0, 90.0, 120.0]}, "primitive_vectors_A": [[4.4671, 0.0, 0.0], [-2.2336, 3.8687, 0.0], [0.0, 0.0, 17.7627]], "fractional_sites": [["Ca", 0.0, 0.0, 0.0], ["Ca", 0.0, 0.0, 0.5], ["Ca", 0.0, 0.0, 0.25], ["Ca", 0.0, 0.0, 0.75], ["Ga", 0.3333, 0.6667, 0.1667], ["Ga", 0.6667, 0.3333, 0.6667], ["Ga", 0.6667, 0.3333, 0.8333], ["Ga", 0.3333, 0.6667, 0.3333], ["Sn", 0.3333, 0.6667, 0.6146], ["Sn", 0.6667, 0.3333, 0.1146], ["Sn", 0.6667, 0.3333, 0.3854], ["Sn", 0.3333, 0.6667, 0.8854]]}, "notes_on_the_results": {"doubts": ["For a field along at least one axis, the Hall coefficient's sign depends on the scattering."]}, "run_times": ["r²SCAN relaxation of the crystal, with a search for lower electronic states, in our DFT code (12 atoms): 63 s on 32 vCPUs (AMD EPYC).", "r²SCAN Fermi sheets at 295 K, with their orbits in a magnetic field, in our DFT code (12 atoms): 63 s on 16 vCPUs (Intel Xeon).", "r²SCAN Fermi sheets at 0 K, with their orbits in a magnetic field, in our DFT code, 2 runs (12 atoms): 22 to 27 s each on 16 vCPUs (AMD EPYC).", "PBEsol Fermi sheets at 295 K, with their orbits in a magnetic field, in our DFT code (12 atoms): 69 s on 16 vCPUs (AMD EPYC).", "PBEsol Fermi sheets at 0 K, with their orbits in a magnetic field, in our DFT code (12 atoms): 15 s on 16 vCPUs (AMD EPYC).", "LAK Fermi sheets at 295 K, with their orbits in a magnetic field, in our DFT code (12 atoms): 27 s on 16 vCPUs (AMD EPYC).", "LAK Fermi sheets at 0 K, with their orbits in a magnetic field, in our DFT code (12 atoms): 19 s on 16 vCPUs (AMD EPYC).", "HSE06 Fermi sheets at 295 K, with their orbits in a magnetic field, in our DFT code (12 atoms): 65 s on 16 vCPUs (Intel Xeon).", "HSE06 Fermi sheets at 0 K, with their orbits in a magnetic field, in our DFT code (12 atoms): 78 s on 16 vCPUs (Intel Xeon).", "r²SCAN with spin–orbit coupling Fermi sheets at 295 K, with their orbits in a magnetic field, in our DFT code, in which at least one calculation stopped for want of memory: 257 s on 16 vCPUs (AMD EPYC).", "r²SCAN with spin–orbit coupling Fermi sheets at 295 K, with their orbits in a magnetic field, in our DFT code (12 atoms): 76 s on 16 vCPUs (AMD EPYC).", "r²SCAN with spin–orbit coupling Fermi sheets at 0 K, with their orbits in a magnetic field, in our DFT code (12 atoms): 85 s on 16 vCPUs (AMD EPYC).", "r²SCAN with spin–orbit coupling Fermi sheets at 295 K, for the sum over their triangles, in our DFT code (12 atoms): 821 s on 16 vCPUs (Intel Xeon)."]}